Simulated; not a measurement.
{"formula": "AgNb(PO4)2", "space_group": "C2/m", "property": "phonon spectrum", "method": {"name": "harmonic phonons by finite displacements in r²SCAN", "program": "Our DFT code for the forces and phonopy 4.13 for the interpolation, with our own scripts for the force constants and sums", "known_error": "In our tests of r²SCAN, 11 of 136 crystals with a measured structure had an imaginary mode, and in 7 crystals whose lowest mode was at 20i to 73i cm⁻¹, VASP's lay within 9 cm⁻¹ of it."}, "notes": ["The force constants are from frozen waves at 6 distinct wavevectors, on a superlattice that is at least 10 Å across.", "The LO–TO splitting is from Born charges and ε∞ found by perturbation theory in our DFT code with r²SCAN.", "The optical frequencies at Γ are without the shift of the longitudinal modes.", "The zone's boundary is listed only where a wave doubles the cell.", "The dispersion's lines are in the reciprocal axes of the conventional cell, and run from Γ up to the wave that doubles the primitive cell. A point with * is interpolated, which is least sure for the lowest branches, and can make a real mode imaginary. At ζ = 0 the longitudinal modes have their shift for that direction. A mode with * that lies below the lowest calculated one may be the interpolation's own error.", "A negative frequency is an imaginary one.", "Wavevectors q are in the reciprocal axes of the conventional cell.", "The remaining notes are on the crystal's structure and ground state.", "r²SCAN puts Cu's and Ag's filled d levels too high, so such a compound's gap is typically 0.8 to 1.5 eV too narrow, and can close."], "caution": "Some of these results are doubtful; see the notes after them.", "structure": {"cell": {"a": 8.635, "b": 5.275, "c": 8.038, "beta": 98.95}, "sites": [["Ag", "2a", 0, 0, 0], ["Nb", "2c", 0, 0, 0.5], ["P", "4i", 0.3177, 0, 0.2892], ["O", "4i", 0.1997, 0, 0.4176], ["O", "4i", 0.2401, 0, 0.1112], ["O", "8j", 0.076, 0.2647, 0.6672]], "relaxed_in": "r²SCAN", "starting_structure": "a calculated one from the Alexandria database"}, "values": {"has_imaginary_modes": true, "most_imaginary_frequency_cm-1": -43, "most_imaginary_at": "q = (1, 0, 0)", "highest_frequency_cm-1": 1272, "optical_frequencies_at_gamma_cm-1": [43, 56, 58, 124, 128, 146, 152, 220, 225, 225, 265, 267, 305, 359, 383, 393, 422, 423, 436, 515, 535, 571, 592, 627, 637, 884, 898, 916, 917, 1029, 1081, 1195, 1256], "highest_longitudinal_frequency_at_gamma_cm-1": 1272, "frequencies_at_zone_boundary_cm-1": {"q = (1, 0, 0)": [-43, -22, 34, 60, 88, 149, 151, 178, 190, 193, 195, 211, 264, 275, 286, 306, 338, 369, 373, 419, 433, 452, 525, 542, 569, 597, 625, 663, 896, 899, 923, 1029, 1034, 1132, 1213, 1229], "q = (1, 0, 1/2)": [5, 44, 49, 80, 98, 129, 143, 161, 183, 192, 197, 220, 259, 276, 287, 294, 353, 362, 373, 430, 433, 438, 520, 546, 569, 597, 624, 666, 896, 899, 923, 1026, 1036, 1140, 1203, 1227], "q = (1/2, 1/2, 0)": [16, 37, 65, 81, 120, 121, 133, 182, 196, 211, 211, 231, 260, 263, 288, 297, 314, 376, 400, 404, 424, 439, 505, 553, 585, 604, 628, 645, 882, 920, 922, 1028, 1036, 1168, 1204, 1212], "q = (0, 0, 1/2)": [20, 29, 34, 52, 53, 74, 118, 123, 154, 160, 204, 214, 227, 268, 283, 287, 377, 383, 398, 432, 436, 442, 512, 537, 571, 592, 630, 648, 886, 898, 916, 917, 1060, 1081, 1255, 1262], "q = (1/2, 1/2, 1/2)": [34, 37, 45, 97, 103, 125, 138, 180, 198, 207, 221, 225, 258, 283, 287, 291, 298, 371, 402, 416, 420, 441, 510, 550, 582, 605, 631, 642, 882, 920, 923, 1031, 1031, 1155, 1208, 1215]}, "dispersion_cm-1": {"(ζ, 0, 0)": {"ζ = 0": [0, 0, 0, 43, 56, 58, 124, 128, 146, 152, 220, 225, 243, 265, 267, 359, 369, 383, 398, 423, 436, 456, 531, 535, 571, 592, 627, 638, 898, 916, 917, 1026, 1057, 1081, 1231, 1256], "ζ = 1/2*": [-42, 27, 42, 46, 85, 115, 124, 155, 167, 171, 206, 226, 243, 267, 274, 337, 359, 373, 378, 418, 435, 458, 517, 546, 563, 600, 623, 663, 898, 903, 920, 1025, 1042, 1116, 1226, 1240], "ζ = 3/4*": [-45, 31, 38, 67, 71, 137, 152, 173, 177, 184, 201, 217, 256, 275, 277, 316, 346, 370, 375, 418, 434, 456, 520, 544, 565, 600, 624, 665, 898, 899, 922, 1027, 1037, 1128, 1218, 1231], "ζ = 1": [-43, -22, 34, 60, 88, 149, 151, 178, 190, 193, 195, 211, 264, 275, 286, 306, 338, 369, 373, 419, 433, 452, 525, 542, 569, 597, 625, 663, 896, 899, 923, 1029, 1034, 1132, 1213, 1229]}, "(0, ζ, 0)": {"ζ = 0": [0, 0, 0, 43, 56, 58, 124, 128, 146, 154, 222, 225, 225, 265, 305, 338, 359, 393, 422, 423, 436, 449, 515, 535, 571, 592, 627, 637, 884, 916, 917, 1029, 1081, 1112, 1195, 1256], "ζ = 1/2*": [-22, 37, 57, 106, 121, 133, 163, 184, 185, 215, 218, 232, 248, 252, 287, 291, 348, 352, 398, 410, 423, 437, 509, 549, 586, 592, 622, 655, 902, 904, 921, 1028, 1046, 1159, 1200, 1216], "ζ = 1": [-43, -22, 34, 60, 88, 149, 151, 178, 190, 193, 195, 211, 264, 275, 286, 306, 338, 369, 373, 419, 433, 452, 525, 542, 569, 597, 625, 663, 896, 899, 923, 1029, 1034, 1132, 1213, 1229]}, "(0, 0, ζ)": {"ζ = 0": [0, 0, 0, 43, 58, 65, 124, 132, 146, 152, 220, 225, 225, 265, 267, 307, 359, 383, 408, 423, 436, 448, 517, 535, 571, 592, 627, 650, 886, 898, 916, 917, 1060, 1081, 1256, 1261], "ζ = 1/4*": [14, 18, 40, 48, 54, 60, 123, 127, 150, 156, 214, 217, 226, 268, 272, 299, 368, 383, 404, 427, 436, 446, 515, 536, 571, 592, 629, 649, 886, 898, 916, 917, 1060, 1081, 1256, 1261], "ζ = 1/2": [20, 29, 34, 52, 53, 74, 118, 123, 154, 160, 204, 214, 227, 268, 283, 287, 377, 383, 398, 432, 436, 442, 512, 537, 571, 592, 630, 648, 886, 898, 916, 917, 1060, 1081, 1255, 1262]}}, "density_of_states": {"bin_width_cm-1": 100, "percent_of_modes": [11, 14, 16, 9, 9, 10, 6, 0, 3, 6, 5, 3, 5], "percent_imaginary": 1.1}, "mean_frequency_cm-1": null, "zero_point_energy_meV_per_atom": null, "vibrational_entropy_J_per_K_mol_atoms": null, "isochoric_heat_capacity_J_per_K_mol_atoms": null}, "ground_state": {"method": "r²SCAN", "program": "our DFT code", "energy_above_hull_meV_per_atom": 16, "magnetic_order": "none"}, "notes_on_the_results": {"notes": ["There are imaginary modes at 1 of the 6 wavevectors that were calculated. The lowest calculated mode is 43i cm⁻¹ at the zone-boundary point q = (1, 0, 0). It has 98% of its kinetic energy on O. O moves furthest. So the crystal would distort at 0 K, unless zero-point motion prevents it. Heat can make such a structure stable, which harmonic phonons can't show.", "The sums over the modes don't count as values, since they need every mode to be real. With every imaginary mode, which is 1.1% of all, taken as a real one of the same size, the sums over the zone give a mean frequency of 469 cm⁻¹, a zero-point energy of 87.3 meV per atom, and at 298 K an entropy of 19.9 and a heat capacity of 16.7 J/(K·mol of atoms). The lowest gap in the spectrum runs from 459 to 502 cm⁻¹."]}, "run_times": {"this_property": ["Our DFT code, r²SCAN single point, 27 runs (12 atoms, 128 k-points): 16 to 30 s each on 4 vCPUs (AMD EPYC), summing to 11 min.", "Our DFT code, r²SCAN single point, 74 runs (24 atoms, 64 k-points): 9 to 20 s each on 16 vCPUs (AMD EPYC), summing to 18 min.", "Our DFT code, r²SCAN DFPT permittivity and Born charges with their ground state (12 atoms, 96 k-points, further k-points of its own for the field's response): 17 s on 16 vCPUs (AMD EPYC).", "phonopy, phonon spectrum and thermal properties from given force constants (12 atoms): 4 s on 4 vCPUs (AMD EPYC).", "phonopy, phonon density of states from given force constants (12 atoms): 2 s on 4 vCPUs (AMD EPYC).", "phonopy, phonon dispersion from given force constants (12 atoms): 2 s on 4 vCPUs (AMD EPYC).", "Together these used 5.7 vCPU-hours."]}}